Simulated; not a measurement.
{"formula": "SrLa3Rh8", "space_group": "R3m", "property": "plasma frequency and Fermi velocity", "method": {"name": "r²SCAN", "program": "The DFT code and BoltzTraP2 26.3.1", "known_error": "In our tests on 28 metals, its plasma frequencies missed the measured ones by 13% in the median and were mostly too high, most of all in the magnets Fe and FeSn, at 1.7 and 2.6 times the measured."}, "notes": ["BoltzTraP2 interpolated the bands from 290 irreducible k-points. The sums over the Fermi surface are at 300 K, without spin–orbit coupling. The plasma frequency is Drude's, unscreened. All electrons are taken to have one mean free path λ, which isn't calculated. Correlations that make electrons heavier are left out."], "structure": {"cell": {"a": 5.417, "c": 26.538}, "sites": [["Sr", "3a", 0, 0, 0], ["La", "3a", 0, 0, 0.1239], ["La", "3a", 0, 0, 0.5011], ["La", "3a", 0, 0, 0.627], ["Rh", "3a", 0, 0, 0.3129], ["Rh", "3a", 0, 0, 0.813], ["Rh", "9b", 0.166, 0.834, 0.3971], ["Rh", "9b", 0.1674, 0.8326, 0.8956]], "relaxed_in": "r²SCAN", "starting_structure": "a calculated one from the Alexandria database"}, "values": {"plasma_frequency_eV": 3.62, "rms_fermi_velocity_1e5_m_per_s": 4.25, "resistivity_times_mean_free_path_1e-16_ohm_m2": 16.8, "lowest_plasma_frequency_eV": 3.27, "highest_plasma_frequency_eV": 3.79, "resistivity_times_mean_free_path_along_best_axis_1e-16_ohm_m2": 15.6, "resistivity_times_mean_free_path_along_worst_axis_1e-16_ohm_m2": 19.8}, "ground_state": {"method": "r²SCAN", "program": "dft", "energy_above_hull_meV_per_atom": 0, "magnetic_order": "none"}, "notes_on_the_results": {"notes": ["The plasma frequency is 3.79 eV in the ab plane and 3.27 along c, with a root mean square of 3.62. On their own k-mesh, these sums have 0.52 states per eV and atom at the Fermi level.", "The resistivity times λ is 15.6 × 10⁻¹⁶ Ω m² in the ab plane and 19.8 along c, with a harmonic mean of 16.8."]}, "run_times": {"this_property": ["r²SCAN single point with band energies, 5 runs (12 atoms, 242 k-points): from 14 s (bands at 48 k-points) to 45 s (bands at 320 k-points) on 16 vCPUs (AMD EPYC), summing to 2.5 min.", "BoltzTraP2, band interpolation and Boltzmann transport, 3 runs (12 atoms, 8 bands): from 4 s (48 irreducible k-points) to 6 s (290 irreducible k-points) on 4 vCPUs (AMD EPYC), summing to 15 s.", "Together these used 41 vCPU-minutes."]}}